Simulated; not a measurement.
{"formula": "LiGdNiGe", "space_group": "F-43m", "property": "refractive index and optical absorption", "method": {"name": "r²SCAN by independent particles, moved to HSE06's gap, without excitons, local fields, phonons or spin–orbit coupling", "program": "dft", "known_error": "We have no test on magnets, and in our tests on 54 other crystals with direct gaps over 1.2 eV, it missed the refractive index measured below the gap by 3% on average."}, "notes": ["In a magnet one shift for all transitions is crude, and those within an ion's own shell, which colour many such crystals, are missing. Its magnetic order, with its orbitals, has less symmetry than the given structure, and so adds to any difference between polarisations. Domains, or warmth, would average that part out. r²SCAN misplaces the f levels of Gd, so the transitions from or to them are unreliable.", "The onsets share the error of HSE06's gap. In our tests on eight compounds of Cr, Fe, Co or Ni without moments, HSE06's gap was always wider than the measured one, by 0.5 to 2.3 eV, about as much as it lay above plain r²SCAN's.", "The remaining notes are on the crystal's structure and ground state.", "In an intermetallic compound, boride, carbide or silicide of a transition metal, the gap in r²SCAN can be too wide as well as too narrow.", "r²SCAN can choose the wrong magnetic order, or give one to a crystal that really has none."], "caution": "Some of these results are doubtful; see the notes after them.", "structure": {"cell": {"a": 6.312}, "sites": [["Li", "4a", 0, 0, 0], ["Gd", "4c", 0.25, 0.25, 0.25], ["Ni", "4b", 0.5, 0.5, 0.5], ["Ge", "4d", 0.75, 0.75, 0.75]], "relaxed_in": "r²SCAN", "starting_structure": "a calculated one from the Alexandria database"}, "values": {"refractive_index_at_long_wavelengths": 4.52, "electronic_permittivity": 20.4, "refractive_index_at_589_nm": 3.72, "abbe_number": null, "onset_of_direct_absorption_at_1_per_μm_eV": 1.22, "onset_above_band_gap_eV": 0.44, "onset_of_direct_absorption_at_10_per_μm_eV": 1.27, "direct_absorption_at_589_nm_per_μm": 62, "efficiency_of_an_ideal_solar_cell_0.5_μm_thick_by_direct_absorption_percent": 17.5}, "ground_state": {"method": "r²SCAN", "program": "dft", "energy_above_hull_meV_per_atom": 79, "magnetic_order": "antiferromagnetic"}, "notes_on_the_results": {"notes": ["Every transition is moved up by 0.19 eV, which makes the least direct gap 1.22 eV, as in HSE06. The band gap in HSE06 is 0.78 eV, and without phonons nothing is absorbed between the two.", "The transition across r²SCAN's least direct gap is weak: its Kane energy 2|p|²/m is 0.03 eV, as a mean over polarisations. The first transition at that point whose mean Kane energy is 1 eV or more lies 1.01 eV higher. But absorption is strong just above that gap, so the transition across the least direct gap doesn't describe the edge.", "Up to 8 eV, the mean ε₂, smoothed by 0.1 eV, has peaks of 30 at 1.9 eV and 18 at 4.4 eV.", "Light of 589 nm lies above the direct gap, so the index there is the real part of a complex one, which we haven't tested and which can change fast with the wavelength. The mean index doesn't rise from 656 nm to 486, where it is 5.31 and 3.83, so it has no Abbe number.", "Sunlight (AM1.5G) offers 55.8 mA/cm² above the band gap of 0.78 eV, of which a film 500 nm thick on a mirror, with no reflection at its front, absorbs 38.9 by direct transitions. With only the radiative loss of a perfect absorber with that gap, a film's efficiency would be 17.5%. With so indirect a gap a real film also absorbs with a phonon's help, as silicon does, and could be far more efficient.", "The order of its spins splits polarisations that the given structure makes alike, so the spread of the onsets is unsure, and the birefringence may owe something to that order."]}, "run_times": {"this_property": ["HSE06 single point with band energies (8 atoms, 64 k-points, bands at 8 k-points, spin-polarised): 38 s on 16 vCPUs (Intel Xeon).", "PBEsol+U single point (8 atoms, 25 k-points, spin-polarised): 6 s on 4 vCPUs (Intel Xeon).", "HSE06 single point (8 atoms, 64 k-points, spin-polarised): 19 s on 16 vCPUs (Intel Xeon).", "r²SCAN single point with independent-particle optics (8 atoms, 432 k-points, 114 bands, k·p interpolation between the k-points, spin-polarised): 2.0 min on 4 vCPUs (Intel Xeon).", "r²SCAN single point with independent-particle optics (8 atoms, 432 k-points, 1 k-point for the optics, 46 empty bands, spin-polarised): 65 s on 4 vCPUs (Intel Xeon).", "Together these used 28 vCPU-minutes."]}}